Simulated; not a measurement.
{"formula": "In2VF4", "space_group": "Pbam", "property": "plasma frequency and Fermi velocity", "method": {"name": "r²SCAN+U (U = 1 eV on V)", "program": "The DFT code and BoltzTraP2 26.3.1", "known_error": "In our tests on 28 metals, its plasma frequencies missed the measured ones by 13% in the median and were mostly too high, most of all in the magnets Fe and FeSn, at 1.7 and 2.6 times the measured."}, "notes": ["BoltzTraP2 interpolated the bands from 498 irreducible k-points. The sums over the Fermi surface are at 300 K, without spin–orbit coupling. The plasma frequency is Drude's, unscreened. All electrons are taken to have one mean free path λ, which isn't calculated. Correlations that make electrons heavier are left out.", "These figures depend on the U, and this method can leave a real Mott insulator metallic.", "These are the figures of the magnetic order that is given, and can change much with that order.", "The remaining notes are on the crystal's structure and ground state.", "r²SCAN+U can choose the wrong magnetic order, or give one to a crystal that really has none."], "caution": "Some of these results are doubtful; see the notes after them.", "structure": {"cell": {"a": 8.475, "b": 9.231, "c": 3.233}, "sites": [["In", "4g", 0.1415, 0.3449, 0], ["V", "2b", 0, 0, 0.5], ["F", "4g", 0.1333, 0.0802, 0], ["F", "4h", 0.1479, 0.8218, 0.5]], "relaxed_in": "r²SCAN+U (U = 1 eV on V)", "starting_structure": "a calculated one from the Alexandria database"}, "values": {"plasma_frequency_eV": 0.38, "rms_fermi_velocity_1e5_m_per_s": 2.34, "resistivity_times_mean_free_path_1e-16_ohm_m2": 887, "lowest_plasma_frequency_eV": 0.16, "highest_plasma_frequency_eV": 0.62, "resistivity_times_mean_free_path_along_best_axis_1e-16_ohm_m2": 360, "resistivity_times_mean_free_path_along_worst_axis_1e-16_ohm_m2": null}, "ground_state": {"method": "r²SCAN+U", "program": "dft", "energy_above_hull_meV_per_atom": 83, "magnetic_order": "antiferromagnetic"}, "notes_on_the_results": {"notes": ["The plasma frequency is 0.62 eV along c, 0.17 along a and 0.16 along b, with a root mean square of 0.38. On their own k-mesh, these sums have 0.018 states per eV and atom at the Fermi level.", "The resistivity times λ is 360 × 10⁻¹⁶ Ω m² along c, 3000 along a and 3600 along b, with a harmonic mean of 887. A product of over 999 isn't given as a value, since it is only rough, and the k-mesh's noise can make it far too low.", "A plasma frequency under 0.2 eV may be mostly the k-mesh's noise.", "In this method it has few carriers, whose number rests on a slight overlap of the bands, so these figures are only rough.", "The remaining notes are on the crystal's structure and ground state.", "The crystal comes out as a metal with its U, which suits insulators: a U favours moments, and an order of charges or orbitals that would open a gap can be missed."]}, "run_times": {"this_property": ["r²SCAN+U single point with band energies, 7 runs (28 atoms, 200 k-points, spin-polarised): from 61 s (bands at 84 k-points) to 2.9 min (bands at 498 k-points) on 16 vCPUs, summing to 13 min.", "BoltzTraP2, band interpolation and Boltzmann transport, 4 runs (28 atoms, 12 bands): from 5 s (39 irreducible k-points) to 7 s (498 irreducible k-points) on 4 vCPUs (Intel Xeon), summing to 23 s.", "Together these used 3.6 vCPU-hours."]}}